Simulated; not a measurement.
{"formula": "TbRh2Ge2", "space_group": "I4/mmm", "property": "orbital make-up of the electronic states", "method": {"name": "r²SCAN, with Löwdin's projections of the states", "program": "our DFT code", "known_error": "In our tests on 61 crystals, our DFT code and VASP agreed within 0.05 eV on a centre and 1 point on a share nine times in ten, but another choice of orbitals often changes a share by 10 to 60% of itself, and typically moves a centre by 0.1 eV, or by 0.3 for an early metal's d and 0.7 for a metal's p."}, "notes": ["Our DFT code projects the states on free atoms' orbitals, made orthogonal by Löwdin's method, and our own script averages over energy, so counts and shares are approximate.", "A shell's centre is the mean energy of the middle 80% of its filled states, over all its element's atoms, and its marks are the means around their 10% and 90% points. Its count includes its share of the bonds, so a formally empty shell has one too.", "Energies are from the Fermi level, and states are counted down to −12 eV, or −17 for Tb 5d, Ge 4s and Ge 4p. A shell may have gaps between its marks, so its centre is a mean and needn't be a level. Weight in a distant band can pull a mark far out, and the centre too.", "Densities of states are of both spins, and are converged to about 5%, except beside narrow peaks and in dips. Those at the Fermi level are averaged over about 0.1 eV, so beside a steep edge they take in its tail.", "The rest of the states lies in shells that aren't named, such as most elements' outer s, or in no orbital, as between the atoms. Most metals' empty p shells aren't projected on, so their neighbours' counts and shares take in part of that weight.", "The d shell of Tb is wide enough to take in part of the neighbours' states, so its weight in the filled states and at the Fermi level can be too high.", "The remaining notes are on the crystal's structure and ground state.", "Tb is calculated as trivalent, with its 4f electrons held in the core, so their moment and levels are left out. Its PAW file is pslibrary's, regenerated with an added f projector that was set by agreement with VASP."], "caution": "The crystal's structure or ground state is in some doubt; see the notes after the results.", "structure": {"cell": {"a": 4.109, "c": 10.305}, "sites": [["Tb", "2a", 0, 0, 0], ["Rh", "4d", 0, 0.5, 0.25], ["Ge", "4e", 0, 0, 0.3779]], "relaxed_in": "r²SCAN", "starting_structure": "a measured one from the Crystallography Open Database"}, "values": {"filled_shells": {"Tb 5d": {"electrons_per_atom": 2.1, "centre_eV": -2.9, "lower_mark_eV": -8.2, "upper_mark_eV": -0.4}, "Rh 4d": {"electrons_per_atom": 8.3, "centre_eV": -3.16, "lower_mark_eV": -5.3, "upper_mark_eV": -1.5}, "Ge 4s": {"electrons_per_atom": 1.3, "centre_eV": -9.73, "lower_mark_eV": -11.2, "upper_mark_eV": -5.0}, "Ge 4p": {"electrons_per_atom": 2.8, "centre_eV": -3.99, "lower_mark_eV": -6.5, "upper_mark_eV": -1.2}}, "states_at_the_fermi_level_per_eV_per_atom": 0.49, "mean_states_per_eV_per_atom_in_ranges_from_the_fermi_level": {"−1.5 to 0 eV": 0.45, "−0.3 to 0 eV": 0.38, "0 to 0.3 eV": 0.49, "0 to 1.5 eV": 0.51}, "shares_at_the_fermi_level_percent": {"Rh 4d": 41, "Tb 5d": 30, "Ge 4p": 21, "Ge 4s": 2, "the rest": 6}, "states_at_the_fermi_level_per_eV_per_atom_of_its_element": {"Tb 5d": 0.73, "Rh 4d": 0.5, "Ge 4s": 0.024, "Ge 4p": 0.26}}, "ground_state": {"method": "r²SCAN", "program": "our DFT code", "energy_above_hull_meV_per_atom": 0, "magnetic_order_without_4f_moments": "none"}, "notes_on_the_results": {"notes": ["Within 1.5 eV of the Fermi level the density of states, per eV and atom and averaged over about 0.1 eV, is highest (0.74) at −1.40 eV. Within 1.5 eV of the Fermi level it is lowest (0.32) at the upper end of that range.", "The remaining notes are on the crystal's structure and ground state.", "Learned potentials relaxed some other structures of this formula and put them higher, and DFT didn't calculate them, so one may still be lower."]}, "run_times": {"this_property": ["Our DFT code, r²SCAN single point with density of states (5 atoms, 9×9×9 k-mesh, 17×17×17 k-mesh for the density of states): 36 s on 4 vCPUs (AMD EPYC)."]}}